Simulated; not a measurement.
{"formula": "Mg8IrSn2", "space_group": "Immm", "property": "relaxed structure and formation energy", "method": {"name": "r²SCAN", "program": "dft", "known_error": "On alloys and other crystals with few anions or none in our tests, it missed measured formation enthalpies by 0.05 eV per atom and volumes by 1.5% on average. Its competing phases and elements may have used any of our builds. Put on one zero, their energies agreed within 0.13 meV per atom in nine of ten, but about one magnetic run in fifty ended in another state."}, "notes": ["The values with spin–orbit coupling rest on a further run, with no atom moved. All the others leave it out.", "The hull is built from a list of measured and predicted phases of these elements, in the same method. Most of those were relaxed by a learned potential and then loosely by DFT, which in a few left the potential's cell as it was.", "In our tests the cohesive energies of 22 transition metals missed by 0.4 eV per atom on average, and a compound carries its elements' errors in proportion.", "The states at the Fermi level are averaged over about 0.1 eV.", "A label such as Mg1 counts that element's sites, in the structure's order.", "The formation energy is relative to hcp Mg, fcc Ir and grey Sn.", "r²SCAN puts grey tin, the reference for Sn, about 0.1 eV per atom too far below white tin, the metal (against the real difference in Mehl et al., arXiv:2010.07168). So a metal's formation energy can be about 0.1 eV too high for each Sn atom, as our fit to measured intermetallics also finds, with a wide scatter. That changes its energy above the hull only where elemental Sn is a competing phase."], "values": {"formation_energy_eV_per_atom": -0.224, "energy_above_hull_meV_per_atom": 52, "cohesive_energy_eV_per_atom": 2.71, "band_gap_eV": 0.0, "states_at_fermi_level_per_eV_per_atom": 0.29, "unenhanced_sommerfeld_coefficient_mJ_per_K2_per_mol_of_atoms": 0.69, "density_g_per_cm3": 4.46, "volume_Å3_per_atom": 21.14, "magnetic_order": "none", "formation_energy_with_spin_orbit_eV_per_atom": -0.22, "band_gap_with_spin_orbit_eV": 0.0, "states_at_fermi_level_with_spin_orbit_per_eV_per_atom": 0.28, "dimensions_of_bonding": 3, "is_polar": false, "nearest_neighbours_Å": {"Mg–Ir": 2.61, "Mg–Mg": 2.94, "Mg–Sn": 2.96}, "neighbours": {"Mg1": "2 Ir at 2.82 Å, 7 Mg (2 at 2.94, 4 at 3.04 and 1 at 3.11 Å) and 2 Sn at 3.19 Å", "Mg2": "8 Mg (2 at 2.94, 4 at 3.00 and 2 at 3.22 Å), 4 Sn (2 at 3.15 and 2 at 3.45 Å) and 2 Ir at 3.43 Å", "Mg3": "1 Ir at 2.61 Å, 3 Sn (2 at 2.96 and 1 at 3.21 Å) and 6 Mg at 3.00 to 3.35 Å", "Ir": "8 Mg (4 at 2.61 and 4 at 2.82 Å) [distorted cube]", "Sn": "12 Mg at 2.96 to 3.45 Å [anticuboctahedron]"}, "lowest_mixture_of_other_formulas": [{"formula": "Mg2Sn", "space_group": "Fm-3m", "share_of_atoms": 0.545, "formation_energy_eV_per_atom": -0.26, "structure_is_from": "the Materials Project"}, {"formula": "Mg3Ir", "space_group": "P6_3cm", "share_of_atoms": 0.253, "formation_energy_eV_per_atom": -0.35, "structure_is_from": "the Materials Project"}, {"formula": "Mg44Ir7", "space_group": "F-43m", "share_of_atoms": 0.202, "formation_energy_eV_per_atom": -0.228, "structure_is_from": "the Materials Project"}], "energy_above_that_mixture_meV_per_atom": 52}, "structure": {"cell": {"a": 4.711, "b": 6.898, "c": 14.314}, "sites": [["Mg", "4g", 0, 0.2252, 0], ["Mg", "4i", 0, 0, 0.174], ["Mg", "8l", 0, 0.2428, 0.3663], ["Ir", "2b", 0, 0.5, 0.5], ["Sn", "4j", 0.5, 0, 0.3205]], "relaxed_in": "r²SCAN", "before_relaxation": {"source": "a calculated one from the Alexandria database", "space_group": "C2/m", "cell": {"a": 15.92, "b": 4.779, "c": 6.89, "beta": 115.08}, "sites": [["Mg", "4i", 0.1247, 0, 0.3979], ["Mg", "4i", 0.139, 0, 0.8882], ["Mg", "4i", 0.3241, 0, 0.8054], ["Mg", "4i", 0.4943, 0, 0.2188], ["Ir", "2a", 0, 0, 0], ["Sn", "4i", 0.3185, 0, 0.3211]]}}, "notes_on_the_results": {"notes": ["DFT reaches this structure both by itself and after a learned potential has taken the relaxation's first steps. No distortion of lower symmetry was looked for, except any that an order of spins or orbitals brings, so the crystal may be unstable against one.", "The crystal's relaxation began in space group C2/m with 11 atoms in the primitive cell, and ended within 0.03 Å of the higher symmetry of space group Immm.", "No other structure of this formula was found to lie lower.", "No moments survive from a start with parallel spins."]}, "run_times": {"relaxation_and_ground_state": ["The learned potential PET-MAD, first guess at the structure, which DFT may not use (11 atoms): 14 s on 4 vCPUs (AMD EPYC).", "r²SCAN single point, 4 runs (11 atoms): from 9 s (135 k-points, light settings) to 18 s (135 k-points, spin-polarised, light settings) on 4 vCPUs (AMD EPYC), summing to 55 s.", "r²SCAN single point (11 atoms, 432 k-points): 8 s on 16 vCPUs (AMD EPYC).", "r²SCAN relaxation, 3 runs (11 atoms): from 6 s (64 k-points, 5 steps) to 13 s (160 k-points, 7 steps) on 16 vCPUs (AMD EPYC), summing to 31 s.", "r²SCAN single point with band energies (11 atoms, 192 k-points, bands at 175 k-points): 11 s on 16 vCPUs (AMD EPYC).", "r²SCAN single point with density of states (11 atoms, 72 k-points, 576-point k-mesh for the density of states): 8 s on 16 vCPUs (AMD EPYC).", "r²SCAN+SOC single point with density of states (11 atoms, 72 k-points, 576-point k-mesh for the density of states): 21 s on 16 vCPUs (AMD EPYC).", "Together these used 26 vCPU-minutes."]}}